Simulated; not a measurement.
{"formula": "Nb6CoGa", "space_group": "Pm-3", "property": "altermagnetism and spin splitting", "method": {"name": "r²SCAN", "program": "dft", "known_error": "Its classing of a given order agreed with a second analysis for all 137 antiferromagnets in our tests, so it is as sure as the calculated order and structure."}, "notes": ["In the calculated order, spins are opposed in half of the Co–Co pairs at 5.12 Å and in 2/3 at 7.24 Å. The real crystal's pattern can be another.", "The remaining notes are on the crystal's structure and ground state.", "r²SCAN puts the magnetic metals Cr, Fe and Co too low in energy beside many of their compounds, so one that has been made can seem unstable, most of all where that element is among its competing phases.", "r²SCAN can give a metal moments that are too large, or that the real one lacks, and can choose the wrong order."], "caution": "The crystal's structure or ground state is in some doubt; see the notes after the results.", "structure": {"cell": {"a": 5.116}, "sites": [["Nb", "6f", 0.2439, 0, 0.5], ["Co", "1a", 0, 0, 0], ["Ga", "1b", 0.5, 0.5, 0.5]], "relaxed_in": "r²SCAN", "starting_structure": "a calculated one from the Alexandria database"}, "values": {"is_altermagnet": false, "largest_spin_moment_within_a_sphere_μB": 1.54}, "ground_state": {"method": "r²SCAN", "program": "dft", "energy_above_hull_meV_per_atom": 47, "magnetic_order": "antiferromagnetic", "kind_of_order_is_decided_in_this_method": false}, "notes_on_the_results": {"notes": ["It isn't an altermagnet, since a translation takes one spin's atoms to the other's, which makes the two spins' bands the same at every k-point. None of the orders that were searched is one.", "The remaining notes are on the crystal's structure and ground state.", "The magnetic order is undecided, since the lowest states are too close to rank with confidence.", "In its magnetic order, a distortion strains the crystal by up to 0.3%, which is averaged out in the structure that is given."]}}